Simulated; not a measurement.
{"formula": "YZrZn4", "space_group": "F-43m", "property": "relaxed structure and formation energy", "method": {"name": "r²SCAN", "program": "dft", "known_error": "On alloys and other crystals with few anions or none in our tests, it missed measured formation enthalpies by 0.05 eV per atom and volumes by 1.5% on average. Its competing phases and elements may have used any of our builds. Put on one zero, their energies agreed within 0.13 meV per atom in nine of ten, but about one magnetic run in fifty ended in another state."}, "notes": ["A learned potential took the relaxation's first steps, and DFT finished it. No distortion of lower symmetry was looked for, except any that an order of spins or orbitals brings, so the crystal may be unstable against one.", "The hull is built from a list of measured and predicted phases of these elements, in the same method. Most of those were relaxed by a learned potential and then loosely by DFT, which in a few left the potential's cell as it was.", "In our tests the cohesive energies of 22 transition metals missed by 0.4 eV per atom on average, and a compound carries its elements' errors in proportion.", "The states at the Fermi level are averaged over about 0.1 eV.", "The formation energy is relative to hcp Y (ferromagnetic in r²SCAN, unlike the real metal; the moments lower that metal by about 40 meV per Y atom), ω-Zr (lower in r²SCAN than its usual form) and hcp Zn.", "Our list of phases has no other structure of this formula, so none was compared.", "r²SCAN can give a metal moments that are too large, or that the real one lacks, and can choose the wrong order."], "caution": "Some of these results are doubtful; see the notes after them.", "structure": {"cell": {"a": 7.527}, "sites": [["Y", "4a", 0, 0, 0], ["Zr", "4c", 0.25, 0.25, 0.25], ["Zn", "16e", 0.6242, 0.6242, 0.6242]], "relaxed_in": "r²SCAN", "before_relaxation": {"source": "a calculated one from the Alexandria database", "space_group": "F-43m", "cell": {"a": 7.578}, "sites": [["Y", "4a", 0, 0, 0], ["Zr", "4c", 0.25, 0.25, 0.25], ["Zn", "16e", 0.6242, 0.6242, 0.6242]]}}, "values": {"formation_energy_eV_per_atom": -0.322, "energy_above_hull_meV_per_atom": 92, "cohesive_energy_eV_per_atom": 2.94, "band_gap_eV": 0.0, "states_at_fermi_level_per_eV_per_atom": 0.71, "unenhanced_sommerfeld_coefficient_mJ_per_K2_per_mol_of_atoms": 1.66, "density_g_per_cm3": 6.88, "volume_Å3_per_atom": 17.77, "magnetic_order": "ferromagnetic", "kind_of_order_is_decided_in_this_method": false, "net_moment_μB_per_formula_unit": 1.88, "dimensions_of_bonding": 3, "is_polar": false, "nearest_neighbours_Å": {"Zn–Zn": 2.64, "Y–Zn": 3.12, "Zr–Zn": 3.12}, "neighbours": {"Y": "12 Zn at 3.12 Å and 4 Zr at 3.26 Å", "Zr": "12 Zn at 3.12 Å and 4 Y at 3.26 Å", "Zn": "6 Zn (3 at 2.64 and 3 at 2.68 Å), 3 Zr at 3.12 Å and 3 Y at 3.12 Å [icosahedron]"}, "lowest_mixture_of_other_formulas": [{"formula": "YZn2", "space_group": "Imma", "share_of_atoms": 0.5, "formation_energy_eV_per_atom": -0.453, "structure_is_by_analogy": true}, {"formula": "ZrZn2", "space_group": "Fd-3m", "share_of_atoms": 0.5, "formation_energy_eV_per_atom": -0.374, "structure_is_from": "the Materials Project"}], "energy_above_that_mixture_meV_per_atom": 92}, "notes_on_the_results": {"notes": ["The magnetic order is undecided, since the lowest states are too close to rank with confidence."]}, "run_times": {"relaxation_and_ground_state": ["The learned potential PET-MAD, first guess at the structure, which DFT may not use (6 atoms): 11 s on 4 vCPUs (Intel Xeon).", "r²SCAN single point, 8 runs: from 5 s (6 atoms, 432 k-points, light settings) to 39 s (12 atoms, 256 k-points, spin-polarised, light settings) on 4 vCPUs (Intel Xeon), summing to 2.1 min.", "r²SCAN single point, 5 runs (spin-polarised): from 8 s (12 atoms, 512 k-points) to 44 s (24 atoms, 256 k-points) on 16 vCPUs, summing to 1.8 min.", "r²SCAN relaxation (6 atoms, 7×7×7 k-mesh, spin-polarised, 5 steps): 17 s on 4 vCPUs (Intel Xeon).", "r²SCAN relaxation, 2 runs (spin-polarised): 16 s (12 atoms, 196 k-points, 5 steps) and 49 s (24 atoms, 256 k-points, 4 steps) on 16 vCPUs (Intel Xeon).", "r²SCAN single point with band energies (6 atoms, 1,024 k-points, bands at 83 k-points, spin-polarised): 29 s on 4 vCPUs (Intel Xeon).", "Together these used 57 vCPU-minutes."]}}